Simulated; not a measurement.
{"formula": "NaSmP2S6", "space_group": "P2_1/c", "property": "relaxed structure and ground state", "method": {"name": "PBEsol", "program": "VASP 6.6.1", "in_general": "The crystal is relaxed with density functional theory in VASP, a plane-wave PAW code, using PBEsol, a GGA functional, with spin. DFT starts from a learned potential's guess (PET-MAD or PET-OMat) where that lies near the starting structure, and from the starting structure too where the guess goes far. A few collinear magnetic orders are tried wherever a moment survives, and the relaxation keeps the starting symmetry unless such an order lowers it. All this is at 0 K, for perfectly ordered crystals, without zero-point energy, spin–orbit coupling, a Hubbard U or long-range dispersion forces. VASP gives the energies, forces and stresses, and our own optimiser moves the atoms and the cell, with the stress corrected for the finite cutoff.", "caveats": ["Sm's empty 4f level may really lie below the conduction band, and narrow the gap.", "Holding 4f in the core can leave false steps in formation energy against La and Lu, which keep it in the valence. We haven't measured them in PBEsol. A frozen 4f shell overstates the lanthanides' contraction. In our r²SCAN tests against measured cells, insulators' volumes were typically 2% too large with Pr or Nd and 1 to 2% too small with Dy to Tm, against 0.5% too large with Y, La or Lu.", "Our PAW files hold the 4f electrons of Sm in the core, as those of a trivalent ion, so its 4f moments and levels are left out unless a method treats that shell by name."]}, "notes": ["Sm is calculated as trivalent, with its 4f electrons held in the core, so their moment and levels are left out.", "Holding 4f in the core can leave false steps in formation energy against La and Lu, which keep it in the valence. We haven't measured them in PBEsol. A frozen 4f shell overstates the lanthanides' contraction. In our r²SCAN tests against measured cells, insulators' volumes were typically 2% too large with Pr or Nd and 1 to 2% too small with Dy to Tm, against 0.5% too large with Y, La or Lu. Sm's empty 4f level may really lie below the conduction band, and narrow the gap."], "values": {"volume_Å3_per_atom": 21.51, "density_g_per_cm3": 3.3, "formation_energy_eV_per_atom": -0.959, "band_gap_eV": 2.69, "least_direct_gap_eV": 2.77, "magnetic_order_without_4f_moments": "none"}, "structure": {"cell": {"a": 11.59, "b": 7.301, "c": 10.954, "beta": 111.87}, "sites": [["Na", "4e", 0.1432, 0.1091, 0.3723], ["Sm", "4e", 0.3457, 0.6098, 0.5877], ["P", "4e", 0.1942, 0.6166, 0.2453], ["P", "4e", 0.3262, 0.1027, 0.7477], ["S", "4e", 0.0927, 0.5071, 0.3403], ["S", "4e", 0.1184, 0.701, 0.0567], ["S", "4e", 0.2168, 0.2044, 0.1273], ["S", "4e", 0.3093, 0.6819, 0.8515], ["S", "4e", 0.4099, 0.1886, 0.9374], ["S", "4e", 0.4517, 0.5247, 0.1848]], "relaxed_in": "PBEsol", "starting_structure": "a measured one from the Crystallography Open Database", "before_relaxation": {"space_group": "P2_1/c", "cell": {"a": 11.579, "b": 7.299, "c": 11.072, "beta": 111.3}, "sites": [["Na", "4e", 0.1397, 0.109, 0.3791], ["Sm", "4e", 0.3461, 0.6099, 0.5906], ["P", "4e", 0.1927, 0.6145, 0.2493], ["P", "4e", 0.3232, 0.1036, 0.7495], ["S", "4e", 0.0879, 0.5068, 0.3385], ["S", "4e", 0.1191, 0.7004, 0.0651], ["S", "4e", 0.216, 0.2029, 0.1333], ["S", "4e", 0.307, 0.6853, 0.8547], ["S", "4e", 0.407, 0.1877, 0.9356], ["S", "4e", 0.4491, 0.5197, 0.1857]]}}, "measured": ["Measured at an unlisted temperature: a = 11.579 Å, b = 7.299 Å, c = 11.072 Å and β = 111.30° (Goh et al., Journal of Solid State Chemistry 160, 195, 2001; COD 1526110). The relaxed volume is 1.3% smaller. In the measured cell, the relaxed fractional coordinates put every atom within 0.10 Å of its measured place."], "notes_on_the_results": {"notes": ["Relaxed NaSmP₂S₆: space group P2_1/c, 40 atoms in the primitive cell, 21.51 Å³ per atom, 3.30 g/cm³", "Neighbours: Na has 8 S at 2.93 to 3.47 Å [1 more S at 4.04 Å]. Sm has 9 S at 2.86 to 3.25 Å. P1 and P2 have 3 S at 2.00 to 2.05 Å and 1 P at 2.21 Å. S1 has 1 P at 2.00 Å, 2 Na at 2.95 and 2.96 Å and 1 Sm at 3.25 Å. S2 and S3 have 1 P at 2.02 Å, 1 Sm at 2.86 to 2.88 Å and 2 Na at 2.93 to 3.47 Å. S4 and S5 have 1 P at 2.03 to 2.04 Å, 2 Sm at 2.89 to 3.12 Å and 1 Na at 2.93 to 3.26 Å. S6 has 1 P at 2.05 Å and 2 Sm at 2.89 and 2.96 Å. The shortest Sm–P distance is 3.50 Å and Na–P 3.60 Å.", "Formation energy: −0.959 eV per atom, from bcc Na (space group Im-3m), rhombohedral Sm (space group R-3m), black P (space group Cmce; measured enthalpies usually start from red P or else from white P, which lies higher) and orthorhombic S₈ (space group Fddd).", "Magnetism: no moments survive from a start with parallel spins. Sm's 4f moment is left out, since its 4f electrons are held in the core.", "Band gap (PBEsol): 2.69 eV, indirect, from a point near k = (0.32, 0.31, −0.39) to a point near k = (0.07, 0, −0.29). At their nearest, the two edges' k-points lie 0.30 Å⁻¹ apart. The least direct gap is 2.77 eV, at Γ. Here k is in the reciprocal axes of the conventional cell."]}, "run_times": {"this_calculation": ["The learned potential PET-OMat, first guess at the structure, which DFT may not use (40 atoms): 16 s on 4 vCPUs (AMD EPYC).", "VASP, PBEsol single point, 2 runs (40 atoms): 64 s (9 k-points, spin-polarised, light settings) and 2.1 min (24 k-points) on 32 vCPUs.", "The learned potential PET-OMat, finite-difference Hessian to precondition DFT's relaxation (40 atoms): 16 s on 4 vCPUs (AMD EPYC).", "VASP, PBEsol relaxation (40 atoms, 9 k-points, 5 steps): 3.4 min on 32 vCPUs (Intel Xeon).", "VASP, PBEsol single point with band energies (40 atoms, 18 k-points, bands at 142 k-points): 20 min on 32 vCPUs (AMD EPYC).", "Together these used 14 vCPU-hours."]}}